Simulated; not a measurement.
{"formula": "GaPTeS3", "space_group": "P1", "property": "electric field gradients and quadrupole couplings", "method": {"name": "r²SCAN+rVV10", "program": "dft", "known_error": "In our tests on 74 crystals, 83 quadrupole couplings of various elements lay typically 10% from the measured ones, and within 25% four times in five, though small ones can be far off."}, "notes": ["The gradients are for atoms at rest. Vzz is the tensor's principal value of largest size. A coupling is the size of eQVzz/h, for the isotope's tabulated quadrupole moment Q (Stone, IAEA, INDC(NDS)-0833, 2021). A site's number counts its element's sites in the structure's order.", "Spin–orbit coupling is left out, which can move the gradients at and beside Te. In our tests it moved some heavy elements' by next to nothing, and Bi's in Bi₂Se₃ by over half.", "The remaining notes are on the crystal's structure and ground state.", "The gap in r²SCAN+rVV10 is typically 20 to 30% too narrow, by our tests."], "caution": "Some of these results are doubtful; see the notes after them.", "values": {"sites": {"Ga": {"Vzz_1e21_V_per_m2": 2.46, "asymmetry": 0.98, "isotope": "69Ga", "quadrupole_coupling_size_MHz": 10.2, "highest_NQR_line_MHz": 5.85}, "P": {"Vzz_1e21_V_per_m2": -1.74, "asymmetry": 0.31}, "Te": {"Vzz_1e21_V_per_m2": -70.3, "asymmetry": 0.99}, "S1": {"Vzz_1e21_V_per_m2": 17.2, "asymmetry": 0.73, "isotope": "33S", "quadrupole_coupling_size_MHz": 28.9, "highest_NQR_line_MHz": 15.7}, "S2": {"Vzz_1e21_V_per_m2": 17.3, "asymmetry": 0.89, "isotope": "33S", "quadrupole_coupling_size_MHz": 29.0, "highest_NQR_line_MHz": 16.3}, "S3": {"Vzz_1e21_V_per_m2": 17.7, "asymmetry": 0.84, "isotope": "33S", "quadrupole_coupling_size_MHz": 29.6, "highest_NQR_line_MHz": 16.5}}}, "structure": {"cell": {"a": 5.595, "b": 5.894, "c": 5.936, "alpha": 115.59, "beta": 117.56, "gamma": 90.86}, "sites": [["Ga", "1a", 0, 0, 0], ["P", "1a", 0.2647, 0.7768, 0.5118], ["Te", "1a", 0.8523, 0.4099, 0.2385], ["S", "1a", 0.1552, 0.091, 0.7406], ["S", "1a", 0.3665, 0.8762, 0.2682], ["S", "1a", 0.5955, 0.6699, 0.7508]], "relaxed_in": "r²SCAN+rVV10", "starting_structure": "a calculated one from the Open Quantum Materials Database"}, "ground_state": {"method": "r²SCAN+rVV10", "program": "dft", "energy_above_hull_meV_per_atom": 74, "magnetic_order": "none"}, "notes_on_the_results": {"notes": ["By Löwdin's projections, Ga's p orbital along the axis of Vzz holds 0.56 electrons, and the two across it 0.60 each on average. These counts move charge from anions to cations, so they compare only between sites with like neighbours, and to about 0.03 electron. In our tests an imbalance of under 0.2 electron followed the gradient poorly.", "Where the asymmetry is near 1, Vzz's sign and axis say little."]}, "run_times": {"this_property": ["r²SCAN+rVV10 single point with electric field gradients (6 atoms, 294 k-points): 10 s on 16 vCPUs (AMD EPYC).", "r²SCAN+rVV10 single point (6 atoms, 294 k-points): 17 s on 16 vCPUs (AMD EPYC).", "Together these used 7.2 vCPU-minutes."]}}